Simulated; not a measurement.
{"material": "amorphous Al₅₄La₄₆ oxide", "nominal_atomic_percent": {"Al": 21.6, "La": 18.4, "O": 60.0}, "how_its_cells_were_made": "The learned potential PET-MAD-S 1.6 cooled 6 melts of about 100 atoms (starting temperature 3500 to 4000 K) at 76 to 88 K/ps, with its pressure corrected to DFT's, to 45% of their starting temperature, and then to 300 K in a few ps. VASP, in r²SCAN+rVV10 without spin, then relaxed each glass's atoms and volume at 0 K. Springs kept the hot anions from pairing. So fast a quench leaves more disorder than a real glass has, and the composition may really crystallise or unmix.", "cell": "Number 3 of 6. One cell's values scatter about the glass's.", "atoms_in_the_cell": {"Al": 22, "La": 18, "O": 60}, "structure": {"method": "A learned potential's quench, last relaxed in r²SCAN+rVV10 by our DFT code.", "cubic_cell_side_angstrom": 11.12, "positions_angstrom": {"Al": [[7.89, 3.74, 1.41], [1.97, 5.27, 10.47], [3.7, 10.49, 8.56], [3.33, 2.63, 3.43], [10.54, 10.85, 6.1], [4.54, 10.07, 0.65], [5.02, 8.07, 9.87], [2.37, 0.83, 1.01], [8.57, 2.03, 3.59], [4.22, 10.56, 3.85], [7.94, 3.23, 9.71], [8.41, 7.41, 5.2], [1.03, 6.02, 2.84], [2.05, 9.04, 10.81], [11.05, 7.73, 7.02], [1.13, 10.43, 8.06], [7.24, 5.88, 10.91], [9.14, 6.26, 2.29], [8.93, 10.34, 3.72], [7.24, 10.12, 10.04], [2.34, 7.35, 8.65], [9.2, 0.72, 8.37]], "La": [[3.43, 1.16, 6.25], [6.82, 9.75, 6.82], [9.96, 0.08, 0.47], [0.81, 9.18, 2.89], [3.38, 8.13, 5.52], [6.69, 8.39, 2.4], [0.19, 2.51, 4.76], [5.96, 1.31, 1.95], [5.97, 4.85, 4.34], [4.23, 5.79, 1.27], [7.11, 2.31, 6.7], [0.82, 2.39, 8.84], [0.32, 3.42, 1.37], [9.58, 5.01, 7.47], [2.39, 4.79, 6.5], [10.18, 7.68, 10.64], [4.38, 2.45, 9.63], [5.9, 5.86, 7.76]], "O": [[10.73, 6.98, 2.25], [8.81, 9.48, 10.47], [2.1, 1.9, 2.4], [4.33, 1.18, 3.77], [0.41, 9.29, 0.47], [11.08, 9.46, 6.95], [10.38, 7.0, 8.48], [4.99, 0.4, 7.94], [9.37, 9.71, 2.18], [1.79, 5.43, 1.32], [7.18, 7.45, 6.49], [5.3, 6.81, 3.15], [1.41, 8.93, 9.12], [2.37, 7.22, 10.62], [7.65, 0.32, 8.98], [7.32, 3.07, 2.92], [9.95, 1.87, 2.53], [4.44, 5.9, 5.94], [5.03, 8.25, 0.6], [9.32, 4.64, 1.68], [4.1, 7.63, 8.35], [2.65, 10.12, 1.1], [0.56, 4.52, 3.6], [6.3, 10.66, 0.3], [8.28, 5.01, 9.76], [2.51, 2.91, 4.95], [6.55, 4.75, 0.93], [3.43, 4.23, 10.71], [3.86, 9.6, 10.08], [10.74, 0.19, 8.99], [2.16, 5.58, 8.72], [2.99, 2.92, 7.84], [0.9, 1.32, 0.17], [5.31, 2.9, 5.72], [2.79, 9.96, 7.13], [1.93, 7.25, 3.69], [5.84, 6.46, 10.07], [7.48, 4.65, 6.49], [4.06, 1.0, 0.48], [9.0, 2.58, 5.16], [9.98, 6.98, 5.84], [4.39, 3.85, 2.8], [0.75, 0.8, 6.63], [6.35, 8.97, 9.06], [1.64, 7.26, 6.89], [2.61, 10.01, 4.14], [7.71, 0.48, 3.55], [6.4, 3.27, 8.87], [8.18, 6.97, 0.88], [8.16, 9.09, 4.68], [8.12, 6.52, 3.69], [2.36, 0.48, 8.96], [8.01, 2.47, 0.19], [5.07, 10.18, 2.41], [9.17, 2.53, 8.59], [5.1, 9.92, 5.25], [0.49, 4.25, 10.32], [8.94, 0.16, 6.71], [0.26, 3.77, 6.83], [10.51, 10.76, 4.38]]}}, "density": {"method": "The volume that VASP's r²SCAN+rVV10 gave after the learned potential's quench.", "known_error": "It was 4% from the measured density (root mean square) in 45 oxide glasses and dense films.", "g_per_cm3": 4.9}, "thermal_conductivity": {"method": "Calculated by the harmonic theory of Allen and Feldman, in r²SCAN+rVV10 without spin, by our plane-wave PAW DFT code. That relaxed the cell's atoms again at its volume, to 0.003 eV/Å, and found its force constants by perturbation theory, at 500 eV and Γ. They were interpolated to 4×4×4 wavevectors, with the long-ranged forces of the Born charges. A mode's diffusivity sums its couplings to the others by the heat flux, and we gave that sum's delta function a Gaussian's standard deviation of 1.1 meV, which is four spacings of the lower half of the modes. The modes have Bose–Einstein statistics, and the structure is frozen at every temperature. Anharmonicity, the long free paths of sound waves, any electrons' heat and a film's interfaces are left out.", "known_error": "It usually reads low, and it failed its check on films. For about 55 bulk oxide glasses at room temperature, it gave a median 0.8 of the measured value, and 0.65 to 1.1 for eight in ten. About a quarter of those were measured as diffusivities, which we multiplied by our own heat capacities. For 19 oxide and nitride films the median was 0.8 too, but that range was 0.5 to 1.6, and it predicted the changes between one laboratory's films no better than assuming none. In–Zn and In–Ga–Zn oxides read 0.45 to 0.75, and no oxide of Hf or Zr could be checked. Other temperatures are nearly unchecked, and the cold values can be much lower still, as Si₃N₄'s was at 100 K.", "at_300_k_w_per_m_k": 0.837, "along_x_y_and_z_at_300_k_w_per_m_k": [0.804, 0.862, 0.845], "by_temperature_w_per_m_k": {"100 K": 0.41, "150 K": 0.575, "200 K": 0.694, "250 K": 0.777, "300 K": 0.837, "400 K": 0.911, "500 K": 0.953, "600 K": 0.978}}, "dielectric_response": {"method": "Perturbation theory in r²SCAN+rVV10 by our DFT code, on a shifted 2×2×2 mesh, with the ions' part from the harmonic modes at Γ. One soft mode can dominate that part in a cell.", "known_error": "These weren't themselves checked against measurements. In 356 oxide cells both constants were a median 2% above those of a method in VASP, whose static constant erred by about 25% against measured oxides. That one was 1.6 to 1.8 times too high for five of nine films with much La or Zr, and only 0.4 to 0.6 of the four highest measured constants, those of Nb₂O₅, SrTa₂O₆, LaLuO₃ and a bismuth borate.", "electronic_dielectric_constant": 3.54, "static_dielectric_constant": 17.1, "mean_born_charges_e": {"Al": 2.7, "La": 4.0, "O": -2.19}}, "run_times": ["r²SCAN+rVV10 relaxation, perturbation theory with a field and Allen–Feldman sums in our DFT code (100 atoms): 397 s on 16 vCPUs (AMD EPYC)."]}